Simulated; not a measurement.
{"formula": "BeSe", "space_group": "F-43m", "property": "orbital make-up of the electronic states", "method": {"name": "r²SCAN, with Löwdin's projections of the states", "program": "our DFT code", "known_error": "In our tests on 61 crystals, our DFT code and VASP agreed within 0.05 eV on a centre and 1 point on a share nine times in ten, but another choice of orbitals often changes a share by 10 to 60% of itself, and typically moves a centre by 0.1 eV, or by 0.3 for an early metal's d and 0.7 for a metal's p."}, "notes": ["Our DFT code projects the states on free atoms' orbitals, made orthogonal by Löwdin's method, and our own script averages over energy, so counts and shares are approximate.", "A shell's centre is the mean energy of the middle 80% of its filled states, over all its element's atoms, and its marks are the means around their 10% and 90% points. Its count includes its share of the bonds, so a formally empty shell has one too.", "Energies are from the valence-band top, and states are counted down to −17 eV. A shell may have gaps between its marks, so its centre is a mean and needn't be a level. Weight in a distant band can pull a mark far out, and the centre too.", "The shares of the highest filled and the lowest empty state are means over any states that are degenerate with them. Those within 0.3 eV can differ, since a flatter band nearby can outweigh that state.", "These states are calculated without spin–orbit coupling, which would split Se 4p.", "The remaining notes are on the crystal's structure and ground state.", "The gap in r²SCAN is typically 20 to 30% too narrow, by our tests."], "caution": "Some of these results are doubtful; see the notes after them.", "values": {"filled_shells": {"Se 4p": {"electrons_per_atom": 4.3, "centre_eV": -2.78, "lower_mark_eV": -4.9, "upper_mark_eV": -1.0}}, "shares_within_0.3_eV_of_the_valence_band_top_percent": {"Se 4p": 89, "the rest": 11}, "shares_within_0.3_eV_of_the_conduction_band_bottom_percent": {"Se 4p": 1, "the rest": 99}, "shares_of_the_highest_filled_state_percent": {"Se 4p": 92, "the rest": 8}, "shares_of_the_lowest_empty_state_percent": {"the rest": 100}}, "structure": {"cell": {"a": 5.163}, "sites": [["Be", "4a", 0, 0, 0], ["Se", "4c", 0.25, 0.25, 0.25]], "relaxed_in": "r²SCAN", "starting_structure": "a calculated one from the Materials Project"}, "ground_state": {"method": "r²SCAN", "program": "our DFT code", "energy_above_hull_meV_per_atom": 0, "magnetic_order": "none"}, "notes_on_the_results": {"notes": ["The rest of the states lies in shells that aren't named, such as most elements' outer s, or in no orbital, as between the atoms. At the conduction-band bottom it is so large that the named shells are a poor description."]}, "run_times": {"this_property": ["Our DFT code, r²SCAN single point with density of states (2 atoms, 9×9×9 k-mesh, 19×19×19 k-mesh for the density of states): 3 s on 4 vCPUs (AMD EPYC)."]}}